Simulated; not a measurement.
{"formula": "In2BiTe", "space_group": "Cmcm", "property": "relaxed structure and formation energy", "method": {"name": "r²SCAN+rVV10", "program": "dft"}, "notes": ["A learned potential took the relaxation's first steps, and DFT finished it. No distortion of lower symmetry was looked for, except any that an order of spins or orbitals brings, so the crystal may be unstable against one.", "The hull is built from a list of measured and predicted phases of these elements, in the same method. Most of those were relaxed by a learned potential and then loosely by DFT, which in a few left the potential's cell as it was.", "Without spin–orbit coupling, which lowers free atoms of Tl, Pb, Bi and Po, the cohesive energy is too high.", "The states at the Fermi level are averaged over about 0.1 eV.", "A label such as In1 counts that element's sites, in the structure's order.", "The formation energy is relative to fcc In, rhombohedral Bi and trigonal Te.", "Our list of phases has no other structure of this formula, so none was compared."], "values": {"formation_energy_eV_per_atom": -0.163, "energy_above_hull_meV_per_atom": 76, "cohesive_energy_eV_per_atom": 2.75, "band_gap_eV": 0.0, "states_at_fermi_level_per_eV_per_atom": 0.27, "unenhanced_sommerfeld_coefficient_mJ_per_K2_per_mol_of_atoms": 0.65, "density_g_per_cm3": 7.22, "volume_Å3_per_atom": 32.54, "magnetic_order": "none", "formation_energy_with_spin_orbit_eV_per_atom": -0.159, "band_gap_with_spin_orbit_eV": 0.0, "states_at_fermi_level_with_spin_orbit_per_eV_per_atom": 0.27, "dimensions_of_bonding": 3, "is_polar": false, "nearest_neighbours_Å": {"In–Te": 2.88, "In–Bi": 2.97}, "neighbours": {"In1": "3 Te (1 at 2.88 and 2 at 3.12 Å) and 2 Bi at 2.97 Å", "In2": "2 Te at 3.07 Å and 4 Bi (2 at 3.12 and 2 at 3.25 Å)", "Bi": "6 In (2 at 2.97, 2 at 3.12 and 2 at 3.25 Å) [octahedron, angles 84 to 102°]", "Te": "5 In (1 at 2.88, 2 at 3.07 and 2 at 3.12 Å) [TeIn₅ trigonal bipyramid]"}, "lowest_mixture_of_other_formulas": [{"formula": "InBi", "space_group": "F-43m", "share_of_atoms": 0.5, "formation_energy_eV_per_atom": -0.04, "structure_is_from": "the Materials Project"}, {"formula": "InTe", "space_group": "R3m", "share_of_atoms": 0.5, "formation_energy_eV_per_atom": -0.439, "structure_is_by_analogy": true}], "energy_above_that_mixture_meV_per_atom": 76}, "structure": {"cell": {"a": 4.617, "b": 18.112, "c": 6.227}, "sites": [["In", "4c", 0, 0.0868, 0.25], ["In", "4c", 0, 0.3159, 0.25], ["Bi", "4c", 0, 0.6897, 0.25], ["Te", "4c", 0, 0.9275, 0.25]], "relaxed_in": "r²SCAN+rVV10", "before_relaxation": {"source": "a calculated one from the Alexandria database", "space_group": "Pnma", "cell": {"a": 6.329, "b": 4.784, "c": 18.097}, "sites": [["In", "4c", 0.2447, 0.25, 0.0663], ["In", "4c", 0.2479, 0.25, 0.8376], ["Bi", "4c", 0.2452, 0.25, 0.4395], ["Te", "4c", 0.2522, 0.25, 0.676]]}}, "notes_on_the_results": {"notes": ["The values with spin–orbit coupling rest on a further run, with no atom moved. All the others leave it out. The coupling's change in the states at the Fermi level is only rough, above all near a band's edge, since its tetrahedra aren't corrected for the bands' curvature.", "The crystal's relaxation began in space group Pnma with 16 atoms in the primitive cell, and ended within 0.03 Å of the higher symmetry of space group Cmcm.", "Through its 3 Te, In1 shares edges with 2 In, and corners with 8 In (In–Te–In 87 to 171°). Through its 2 Te, In2 shares corners with 8 In (In–Te–In 87 to 131°). That count leaves out Bi.", "The InBi in the mixture lies 13 meV per atom below a measured form, which is in space group P4/nmm (COD 9008957).", "No moments survive from a start with parallel spins."], "on_the_method": {"known_error": "On compounds with a large volume per atom in our tests, it missed measured formation enthalpies by 0.06 eV per atom and volumes by 1.7% on average. Its competing phases and elements may have used any of our builds. Put on one zero, their energies agreed within 0.13 meV per atom in nine of ten, but about one magnetic run in fifty ended in another state."}}, "run_times": {"relaxation_and_ground_state": ["The learned potential PET-MAD, first guess at the structure, which DFT may not use (16 atoms): 10 s on 4 vCPUs (AMD EPYC).", "r²SCAN+rVV10 single point, 5 runs: from 10 s (8 atoms, 120 k-points, light settings) to 39 s (16 atoms, 18 k-points, spin-polarised) on 4 vCPUs, summing to 97 s.", "r²SCAN+rVV10 single point, 2 runs: 8 s (8 atoms, 360 k-points) and 45 s (16 atoms, 60 k-points, spin-polarised, light settings) on 16 vCPUs.", "r²SCAN+rVV10 relaxation, 4 runs: from 11 s (8 atoms, 162 k-points, 6 steps) to 32 s (16 atoms, 168 k-points, 6 steps) on 16 vCPUs, summing to 89 s.", "r²SCAN+rVV10 single point with band energies (8 atoms, 200 k-points, bands at 168 k-points): 9 s on 16 vCPUs (AMD EPYC).", "r²SCAN+rVV10 single point with density of states (8 atoms, 100 k-points, 800-point k-mesh for the density of states): 7 s on 16 vCPUs (AMD EPYC).", "r²SCAN+rVV10+SOC single point with density of states (8 atoms, 100 k-points, 800-point k-mesh for the density of states): 18 s on 16 vCPUs (AMD EPYC).", "Together these used 54 vCPU-minutes."]}}